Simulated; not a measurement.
{"formula": "ZnSnSbAs", "space_group": "Cc", "property": "point defect", "of": {"defect": "As vacancy"}, "method": {"name": "r²SCAN+rVV10 supercell at one k-point, searched from several starting structures in PBEsol, corrected for its size, and set against HSE06's band edges", "program": "VASP 6.6.1, with our DFT code for the band edges and the permittivity, and pydefect 0.10.1 for the correction", "known_error": "Seven anion vacancies' levels were 0.6 eV from measured ones on average; formation energies were 0.5 eV off for Schottky and Frenkel pairs, nearly all in halides, and a like calculation of neutral oxygen vacancies was 0.8 eV off."}, "notes": ["Charges from +3 to −1 were calculated, in a supercell of 48 atoms whose images lie 11.3 Å apart. There, at one mean-value k-point, away from Γ, VASP relaxed twelve defect structures with PBEsol, and then, with r²SCAN+rVV10, the best at each charge that the defect held. A relaxation stops, often at its first step in the second functional, once it is predicted to gain under 4 meV more in the first or 8 meV in the second, and that gain is counted. One that runs out of steps may have up to 50 meV left. The size correction (after Kumagai and Oba) uses a static permittivity of 14.4 to 17.0 by axis, from our DFT code's perturbation theory with r²SCAN. That functional gives this crystal a direct gap of only 0.19 eV, so the permittivity is a rough one, from a coarse k-mesh that avoids the points of high symmetry.", "The remaining notes are on the crystal's structure and ground state.", "The ground state's two gaps alone don't show whether spin–orbit coupling has inverted the bands.", "With spin–orbit coupling a gap in r²SCAN+rVV10 is usually too narrow, unless the bands are inverted, so it needn't be nearer the real one than the gap without."], "caution": "Some of these results are doubtful; see the notes after them.", "values": {"host_band_gap_eV": 0.51, "stable_charges": [0, -1], "transition_levels": [{"charges": "0/-1", "above_valence_band_eV": 0.01, "below_conduction_band_eV": 0.5, "kind": "shallow acceptor"}], "formation_energy_with_fermi_level_at_valence_band_top_eV": {"0": 1.47, "-1": 1.48}, "formation_energy_with_fermi_level_in_mid_gap_eV": 1.22, "growth_for_these_energies": {"favours_the_defect": "most", "chemical_potentials_from_elements_at_0_K_eV": {"As": -0.5}, "in_equilibrium_with": ["the phases into which the crystal would decompose, in its place", "elemental Sn", "elemental Zn", "solid ZnSnAs₂ from the Materials Project"]}, "opposite_growth": {"chemical_potentials_from_elements_at_0_K_eV": {"As": -0.33}, "in_equilibrium_with": ["the phases into which the crystal would decompose, in its place", "elemental Sb", "solid ZnSnAs₂ from the Materials Project", "solid ZnSnSb₂ from the Materials Project"], "adds_to_formation_energy_eV": 0.17}}, "structure": {"cell": {"a": 8.575, "b": 8.574, "c": 7.418, "beta": 125.18}, "sites": [["Zn", "4a", 0, 0.1393, 0], ["Sn", "4a", 0.025, 0.3851, 0.5], ["Sb", "4a", 0.1249, 0.1114, 0.7507], ["As", "4a", 0.1498, 0.3632, 0.2494]], "relaxed_in": "r²SCAN+rVV10", "starting_structure": "a calculated one from the Open Quantum Materials Database"}, "ground_state": {"method": "r²SCAN+rVV10", "program": "our DFT code", "energy_above_hull_meV_per_atom": 12, "magnetic_order": "none"}, "notes_on_the_results": {"notes": ["Aligned by the mean electrostatic potential, HSE06's valence-band top lies 0.14 eV below r²SCAN+rVV10's, and its conduction-band bottom 0.20 eV above r²SCAN+rVV10's, whose gap is 0.17 eV with the supercell's settings. These values leave out spin–orbit coupling, which narrows the ground state's gap by 0.11 eV. Unless it is said below, a deep level stays put while those edges move, so its depth changes by that edge's shift.", "The level (0/−1) is shallow: no deeper state of its hole was found by a search that began in PBEsol, and a hydrogen-like model with a calculated band mass of 0.27 free-electron masses binds it by roughly 0.015 eV.", "At a charge of −1, its 2 nearest Zn (at first 2.46 Å away) move by 0.3 to 0.5 Å outwards, and its 2 nearest Sn (at first 2.63 Å away) move about 0.55 Å inwards.", "These energies put the crystal 12 meV per atom above its competing phases of other formulas, which is within the functional's error, so it is taken as level with them, which narrows the chemical potentials' range or fixes them.", "With the Fermi level at the valence-band top, the formation energy is 1.88 eV at a charge of +1. By these runs that charge is never stable, and in a larger cell the defect may not keep it.", "The remaining notes are on the crystal's structure and ground state.", "In r²SCAN+rVV10, a gap as narrow as this crystal's is often half the real one, or less."]}, "run_times": {"this_property": ["Our DFT code, r²SCAN single point, 2 runs (8 atoms): 11 s (45 k-points) and 29 s (180 k-points) on 4 vCPUs (AMD EPYC).", "Our DFT code, r²SCAN single point with band energies (8 atoms, 5×5×5 k-mesh, bands at 194 k-points): 17 s on 16 vCPUs (AMD EPYC).", "Our DFT code, r²SCAN single point with band energies, 2 runs (8 atoms, 5×5×5 k-mesh): 19 s (bands at 5 k-points) and 26 s (bands at 20 k-points) on 4 vCPUs (AMD EPYC).", "Our DFT code, HSE06 single point with band energies, 2 runs (8 atoms, 75 k-points): 2.2 min (bands at 3 k-points) and 3.0 min (bands at 5 k-points) on 16 vCPUs (AMD EPYC).", "Our DFT code, r²SCAN single point with band energies (8 atoms, 75 k-points, bands at 4 k-points): 13 s on 4 vCPUs (AMD EPYC).", "Our DFT code, r²SCAN DFPT permittivity and Born charges with their ground state (8 atoms, 36 k-points): 1.9 min on 16 vCPUs (AMD EPYC).", "Our DFT code, r²SCAN DFPT Γ-point phonons with their ground state (8 atoms, 36 k-points): 28 s on 16 vCPUs (AMD EPYC).", "pydefect, finite-size charge corrections, 11 runs: 2 s each on 4 vCPUs, summing to 22 s.", "Its runs, timed or not, include those on the perfect crystal, and any on an element, but not those behind its hull of competing phases."]}}